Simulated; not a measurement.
{"formula": "LaV2Al20", "space_group": "Fd-3m", "property": "relaxed structure and ground state", "method": {"name": "PBE0", "program": "dft", "in_general": "The crystal is relaxed with density functional theory in a plane-wave PAW code, using PBE0, a hybrid functional with a quarter of exact exchange, with spin. DFT starts from a learned potential's guess (PET-MAD or PET-OMat) where that lies near the starting structure, and from the starting structure too where the guess goes far. A few collinear magnetic orders are tried wherever a moment survives, and the relaxation keeps the starting symmetry unless such an order lowers it. All this is at 0 K, for perfectly ordered crystals, without zero-point energy, spin–orbit coupling, a Hubbard U or long-range dispersion forces. Here r²SCAN relaxes each crystal first and searches its magnetic orders. PBE0 then relaxes it again on a coarser k-mesh, and its energy is corrected to the usual mesh by the change that r²SCAN shows between the two. In HSE06, where we tested it, that leaves an error of about 2 meV per atom in an insulator, and up to 20 in a metal. Where both functionals give a crystal no moments and a gap of over 0.15 eV, and r²SCAN shows that the coarser mesh displaces its structure, that is corrected in the same way."}, "notes": ["PBE0 began from r²SCAN's result, and ran on a coarser k-mesh. Its energy is corrected to the usual mesh by the change that r²SCAN shows between the two, which in a metal leaves it uncertain by 5 to 20 meV per atom."], "structure": {"origin_choice": 2, "cell": {"a": 14.492}, "sites": [["La", "8a", 0.125, 0.125, 0.125], ["V", "16d", 0.5, 0.5, 0.5], ["Al", "16c", 0, 0, 0], ["Al", "48f", 0.4872, 0.125, 0.125], ["Al", "96g", 0.0585, 0.0585, 0.3261]], "relaxed_in": "PBE0", "starting_structure": "a measured one from the Crystallography Open Database", "before_relaxation": {"space_group": "Fd-3m", "origin_choice": 2, "cell": {"a": 14.623}, "sites": [["La", "8a", 0.125, 0.125, 0.125], ["V", "16d", 0.5, 0.5, 0.5], ["Al", "16c", 0, 0, 0], ["Al", "48f", 0.4871, 0.125, 0.125], ["Al", "96g", 0.0586, 0.0586, 0.3264]]}}, "values": {"volume_Å3_per_atom": 16.54, "density_g_per_cm3": 3.41, "band_gap_eV": 0.0, "magnetic_order": "ferromagnetic", "net_spin_moment_μB_per_formula_unit": 0.43, "largest_atomic_spin_moment_μB": 0.06}, "measured": ["Measured at 293 K: a = 14.623 Å (Kangas et al., Journal of Solid State Chemistry, 2012; COD 1562867). The relaxed volume is 2.7% smaller. In the measured cell, the relaxed fractional coordinates put every atom within 0.01 Å of its measured place."], "notes_on_the_results": {"notes": ["Relaxed LaV₂Al₂₀: space group Fd-3m, 46 atoms in the primitive cell, 16.54 Å³ per atom, 3.41 g/cm³", "Neighbours: La has 16 Al (4 at 3.14 and 12 at 3.22 Å). V has 12 Al (6 at 2.57 and 6 at 2.79 Å) [icosahedron]. Al1 has 12 Al at 3.10 Å and 2 La at 3.14 Å. Al2 has 2 V at 2.57 Å and 10 Al (2 at 2.70 and 8 at 2.83 Å). Al3 has 10 Al at 2.70 to 3.10 Å, 1 V at 2.79 Å and 1 La at 3.22 Å.", "Formation energy: −0.270 eV per atom, from double hcp La (space group P6_3/mmc), bcc V (space group Im-3m) and fcc Al (space group Fm-3m).", "Magnetism: ferromagnetic, with a net moment of 0.43 μB per formula unit (μ₀M = 0.013 T). The moments within atomic spheres, whose radii are about 0.4 of each atom's shortest bond and so grow with it, are V 0.06, Al1 0.05 μB. r²SCAN gives smaller moments or none. These came from a start with parallel high spins in PBE0, which ended 1 meV per atom below its run from r²SCAN's state, before any atom moved. Opposed spins of that size weren't tried, so they may lie lower.", "r²SCAN had relaxed the crystal to 16.53 Å³ per atom.", "Band gap (PBE0): none, so it is a metal."]}, "run_times": {"this_calculation": ["The learned potential PET-OMat, first guess at the structure, which DFT may not use (46 atoms): 14 s on 4 vCPUs (AMD EPYC).", "r²SCAN single point, 4 runs (46 atoms, 16 k-points): from 9 s to 30 s (spin-polarised) on 4 vCPUs (AMD EPYC), summing to 76 s.", "r²SCAN single point, 4 runs (46 atoms, 5×5×5 k-mesh): from 8 s to 28 s (spin-polarised) on 16 vCPUs, summing to 65 s.", "r²SCAN relaxation (46 atoms, 4×4×4 k-mesh, 4 steps): 12 s on 16 vCPUs (AMD EPYC).", "PBE0 single point, 3 runs (46 atoms, 16 k-points): from 4.2 min to 17 min (spin-polarised) on 16 vCPUs, summing to 29 min.", "PBE0 relaxation, 2 runs (46 atoms, 16 k-points, 4 steps): 5.5 min and 10 min (spin-polarised) on 16 vCPUs (AMD EPYC).", "Together these used 12 vCPU-hours."]}}